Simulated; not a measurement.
{"formula": "Ba4CeMn3O12", "space_group": "R-3m", "property": "relaxed structure and formation energy", "method": {"name": "r²SCAN+U (U = 1 eV on Ce and 1.7 eV on Mn)", "program": "dft", "known_error": "On oxides and halides of Ce and uranium in our tests, it missed measured formation enthalpies by 0.04 eV per atom on average."}, "notes": ["A learned potential took the relaxation's first steps, and DFT finished it. No distortion of lower symmetry was looked for, except any that an order of spins or orbitals brings, so the crystal may be unstable against one.", "The hull is built from a list of measured and predicted phases of these elements, in the same method. Most of those were relaxed by a learned potential and then loosely by DFT, which in a few left the potential's cell as it was.", "The energies of the metals with a U, and of O₂, F₂ and Cl₂, each have a shift that is fitted to measured formation enthalpies.", "A label such as Ba1 counts that element's sites, in the structure's order.", "The formation energy is relative to bcc Ba, Ce's fitted energy, Mn's fitted energy and O₂'s fitted energy.", "Our list of phases has no other structure of this formula, so none was compared.", "Its gap is called direct or indirect in the zone of the magnetic cell, which is twice as large as the crystal's primitive cell and folds its bands.", "In our tests on oxides, the gap in r²SCAN with a U missed measured ones by 0.5 eV on average, and was about as often too wide as too narrow.", "r²SCAN+U can choose the wrong magnetic order, or give one to a crystal that really has none."], "structure": {"cell": {"a": 5.815, "c": 28.768}, "sites": [["Ba", "6c", 0, 0, 0.1311], ["Ba", "6c", 0, 0, 0.2816], ["Ce", "3a", 0, 0, 0], ["Mn", "3b", 0, 0, 0.5], ["Mn", "6c", 0, 0, 0.4133], ["O", "18h", 0.1463, 0.8537, 0.4581], ["O", "18h", 0.1558, 0.8442, 0.6218]], "relaxed_in": "r²SCAN+U (U = 1 eV on Ce and 1.7 eV on Mn)", "before_relaxation": {"source": "a measured one from the Crystallography Open Database", "space_group": "R-3m", "cell": {"a": 5.798, "c": 28.607}, "sites": [["Ba", "6c", 0, 0, 0.1312], ["Ba", "6c", 0, 0, 0.2831], ["Ce", "3a", 0, 0, 0], ["Mn", "3b", 0, 0, 0.5], ["Mn", "6c", 0, 0, 0.4132], ["O", "18h", 0.1487, 0.8513, 0.4573], ["O", "18h", 0.1547, 0.8453, 0.6222]]}}, "values": {"formation_energy_eV_per_atom": -2.8, "energy_above_hull_meV_per_atom": 0, "band_gap_eV": 2.5, "gap_is_direct": true, "least_direct_gap_eV": 2.5, "density_g_per_cm3": 6.19, "volume_Å3_per_atom": 14.04, "magnetic_order": "antiferromagnetic", "kind_of_order_is_decided_in_this_method": true, "net_moment_μB_per_formula_unit": 0.0, "dimensions_of_bonding": 3, "is_polar": false, "nearest_neighbours_Å": {"Mn–O": 1.86, "Ce–O": 2.21, "Ba–O": 2.82}, "neighbours": {"Ba1 and Ba2": "12 O at 2.82 to 3.19 Å", "Ce": "6 O at 2.21 Å [CeO₆ octahedron]", "Mn1 and Mn2": "6 O at 1.86 to 1.96 Å [MnO₆ octahedron, angles 81 to 96°]", "O1": "2 Mn at 1.90 and 1.96 Å (80° apart) and 4 Ba (1 at 2.82 and 3 at 2.92 Å)", "O2": "1 Mn at 1.86 Å, 1 Ce at 2.21 Å and 4 Ba (2 at 2.92, 1 at 3.06 and 1 at 3.19 Å)"}, "shortest_distances_of_other_pairs_Å": {"Mn–Mn": 2.5, "Ba–Mn": 3.45, "Ba–Ce": 3.67, "Ba–Ba": 3.93}, "lowest_mixture_of_other_formulas": [{"formula": "Ba3CeMn2O9", "space_group": "P6_3/mmc", "share_of_atoms": 0.75, "formation_energy_eV_per_atom": -2.876, "structure_is_by_analogy": true}, {"formula": "BaMnO3", "space_group": "P6_3/mmc", "share_of_atoms": 0.25, "formation_energy_eV_per_atom": -2.539, "structure_is_from": "the Materials Project"}], "energy_above_that_mixture_meV_per_atom": -9}, "measured": ["Measured at an unlisted temperature: a = 5.798 Å and c = 28.607 Å (Journal of Solid State Chemistry 177, 714, 2004; COD 1533184). The relaxed volume is 1.1% larger. In the measured cell, the relaxed fractional coordinates put every atom within 0.05 Å of its measured place.", "The measured magnetic order of its Mn atoms is antiferromagnetic, at 4.2 K, by neutron diffraction, on a powder (Regier et al., Inorganic Chemistry, 2024).", "The measured Néel temperature of its Mn atoms is about 7.75 K, by magnetic susceptibility, on a polycrystal (quoted by Regier et al., Inorganic Chemistry, 2024).", "A real order can be non-collinear, or repeat over a longer distance than any of the few arrangements that are calculated.", "Measured: volume 13.88 Å³/atom (diffraction)."], "notes_on_the_results": {"notes": ["Through its 12 O, Ba1 shares faces with 7 Ba, 1 Ce and 6 Mn, and corners with 9 Ba and 3 Mn. Through its 12 O, Ba2 shares faces with 7 Ba, 3 Ce and 4 Mn, and corners with 9 Ba and 3 Mn. Through its 6 O, Ce shares faces with 8 Ba, and corners with 6 Mn. Through its 6 O, Mn1 shares faces with 6 Ba and 2 Mn, and corners with 6 Ba. Through its 6 O, Mn2 shares faces with 7 Ba and 1 Mn, and corners with 3 Ba and 3 Ce.", "The relaxed crystal is itself among the listed phases, one from the Materials Project, and the Materials Project or the COD lists a sample in its space group.", "Occupations of the f and d shells' natural orbitals, out of 1 for each spin, with U = 1 eV on Ce and 1.7 eV on Mn: Ce, 0.11, 0.10 × 2, 0.05 × 3, 0.00 in both spins; Mn1, majority 0.99 × 2, 0.98, 0.49 × 2 and minority 0.34 × 2, 0.15, 0.14 × 2; Mn2, majority 0.99 × 3, 0.49 × 2 and minority 0.33 × 2, 0.14, 0.13 × 2."]}, "run_times": {"relaxation_and_ground_state": ["r²SCAN+U single point, 8 runs: from 11 s (20 atoms, 32 k-points, light settings) to 55 s (40 atoms, 16 k-points, spin-polarised, light settings) on 4 vCPUs (AMD EPYC), summing to 4.1 min.", "r²SCAN+U single point, 8 runs (spin-polarised): from 16 s (40 atoms, 16 k-points, light settings) to 2.4 min (40 atoms, 100 k-points) on 16 vCPUs (AMD EPYC), summing to 5.2 min.", "r²SCAN+U relaxation, 4 runs (spin-polarised): from 36 s (20 atoms, 32 k-points, 6 steps) to 2.0 min (40 atoms, 16 k-points, 6 steps) on 16 vCPUs (AMD EPYC), summing to 5.1 min.", "r²SCAN+U single point with band energies, 2 runs (40 atoms, 100 k-points, spin-polarised): 2.5 min (bands at 53 k-points) and 2.5 min (bands at 40 k-points) on 16 vCPUs (AMD EPYC).", "Together these used 4.3 vCPU-hours."]}}